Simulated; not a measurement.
{"formula": "CoAsS", "space_group": "P2_13", "property": "Raman spectrum", "method": {"name": "harmonic modes at Γ, from force constants, Born charges and Raman tensors by perturbation theory in r²SCAN, with Placzek's formula for a powder's areas at 532 nm and 300 K, off resonance", "program": "The DFT code, with our own scripts for the modes, their symmetries and their areas", "known_error": "In our tests on 40 insulators, half of 110 measured Raman lines were met within 1.4%, and nine in ten within 7%; the line of largest area was the one that is measured strongest in 8 of 10 crystals (whose spectra we took from memory), and no efficiency was set against a measured one."}, "notes": ["Strongest means of largest area. Widths aren't calculated, and a narrow line may stand taller.", "Only a few kinds of bond are examined in naming a mode's motion, so it may also stretch others.", "Polar modes are given at their transverse frequencies, with only the Raman area that is scattered within about 15 cm⁻¹ of those. Their longitudinal and oblique waves scatter at other frequencies, and are left out of the lines, the total and the shares.", "Stability away from Γ wasn't calculated.", "The remaining notes are on the crystal's structure and ground state.", "A real form can lie above another if it is made at high pressure or temperature. DFT can also misrank two forms, as r²SCAN puts rutile above anatase, and hcp Co above bcc.", "The gap in r²SCAN is typically 20 to 30% too narrow, by our tests."], "caution": "Some of these results are doubtful; see the notes after them.", "structure": {"cell": {"a": 5.561}, "sites": [["Co", "4a", 0.0065, 0.0065, 0.0065], ["As", "4a", 0.3798, 0.3798, 0.3798], ["S", "4a", 0.6176, 0.6176, 0.6176]], "relaxed_in": "r²SCAN", "starting_structure": "a calculated one from the Materials Project"}, "values": {"lines_allowed_by_symmetry": 14, "strongest_line_cm-1": 261, "strongest_line_percent_of_area": 31, "strongest_line_efficiency_1e-9_per_cm_per_sr": 5300, "total_efficiency_1e-9_per_cm_per_sr": 17000, "lines": [{"frequency_cm-1": 166, "symmetry": "T", "area_percent_of_strongest": "<1", "kinetic_energy_and_motion": "As 58%, Co 29%"}, {"frequency_cm-1": 166, "symmetry": "A", "area_percent_of_strongest": 46, "kinetic_energy_and_motion": "As 67%, Co 21%"}, {"frequency_cm-1": 179, "symmetry": "E", "area_percent_of_strongest": 10, "kinetic_energy_and_motion": "As 69%, Co 27%"}, {"frequency_cm-1": 225, "symmetry": "T", "area_percent_of_strongest": 9, "kinetic_energy_and_motion": "As 94%"}, {"frequency_cm-1": 261, "symmetry": "A", "area_percent_of_strongest": 100, "kinetic_energy_and_motion": "Co 75%, As 25%"}, {"frequency_cm-1": 261, "symmetry": "T", "area_percent_of_strongest": 22, "kinetic_energy_and_motion": "Co 79%"}, {"frequency_cm-1": 262, "symmetry": "E", "area_percent_of_strongest": 55, "kinetic_energy_and_motion": "Co 40%, S 33%, As 27%"}, {"frequency_cm-1": 274, "symmetry": "T", "area_percent_of_strongest": 1, "kinetic_energy_and_motion": "As 48%, Co 28%, S 24%"}, {"frequency_cm-1": 292, "symmetry": "T", "area_percent_of_strongest": 2, "kinetic_energy_and_motion": "Co 72%, As 25%"}, {"frequency_cm-1": 332, "symmetry": "E", "area_percent_of_strongest": 15, "kinetic_energy_and_motion": "S 63%, Co 34%; stretches Co–S"}, {"frequency_cm-1": 341, "symmetry": "T", "area_percent_of_strongest": "<1", "kinetic_energy_and_motion": "S 93%; stretches Co–S"}, {"frequency_cm-1": 357, "symmetry": "T", "area_percent_of_strongest": 7, "kinetic_energy_and_motion": "S 55%, Co 42%; stretches Co–S"}, {"frequency_cm-1": 370, "symmetry": "A", "area_percent_of_strongest": 43, "kinetic_energy_and_motion": "S 88%; stretches As–S"}, {"frequency_cm-1": 400, "symmetry": "T", "area_percent_of_strongest": 9, "kinetic_energy_and_motion": "S 83%; stretches As–S"}], "optical_modes_by_where_symmetry_allows_them": {"Raman": "3A + 3E", "Raman and infrared": "8T"}, "mean_electronic_permittivity": 18.8}, "ground_state": {"method": "r²SCAN", "program": "dft", "energy_above_hull_meV_per_atom": 12, "magnetic_order": "none"}, "notes_on_the_results": {"notes": ["A spectrum might not resolve the strongest and the lines at 261.4 and 262.3 cm⁻¹. As one line, they would have an efficiency of 9325 × 10⁻⁹ per cm and steradian, but only vibrations that symmetry makes equal count as one line here.", "In the vibration at 261 cm⁻¹, with the largest move of an atom taken as 0.1 Å, the first-order changes of length include +0.05 Å for Co–S (2.29 Å long), +0.05 Å for As–S (2.29 Å long) and −0.06 Å for Co–As (2.35 Å long).", "With a least direct gap of only 1.41 eV in r²SCAN, the Raman strengths are rough, and in our test a gap of 1.2 eV gave ZnO the wrong strongest line. They grow fast as a gap narrows, so any error in the gap shows in them, and a laser of 2.33 eV that is near the real gap, or above it, gives other strengths, by resonance.", "The remaining notes are on the crystal's structure and ground state.", "The crystal lies 12 meV per atom above another structure of this formula, one from the Materials Project in space group Pmn2_1."]}, "run_times": {"this_property": ["r²SCAN DFPT Γ-point phonons, permittivity and Born charges with their ground state (12 atoms, 128 k-points, further k-points of its own for the field's response): 57 s on 16 vCPUs (Intel Xeon).", "r²SCAN DFPT Raman tensors and χ⁽²⁾ with their ground state (12 atoms, 4×4×4 k-mesh, 7×7×7 k-mesh for the density and further k-points of its own for the field's response): 75 s on 16 vCPUs (AMD EPYC).", "Together these used 35 vCPU-minutes."]}}